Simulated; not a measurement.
{"material": "amorphous Al₀.₆B₀.₄O₀.₃₃N₀.₇₈ on Si", "family": "amorphous insulators on silicon, germanium and other cubic channels", "design": {"channel": "Si", "host": "Al", "guest": "B", "share": 0.4, "nitrogen": 0.7}, "what": "one periodic stack of amorphous Al₀.₆B₀.₄O₀.₃₃N₀.₇₈ and Si(001), with two interfaces", "formula": "Al45B30N67O28Si88", "method": "A stack is periodic, with two abrupt interfaces on Si(001), and has no native oxide, interlayer, hydrogen or fixed charge. The insulator has just enough extra anions to take the electrons of the faces' cut bonds. The insulator was melted and quenched between the faces by the learned potential PET-MAD, with every mass set to 25 u, under restraints that keep the channel whole, its back bonds free of anions, the anions apart and the film unpolarised. Then r²SCAN relaxed it for up to about eight steps at one k-point, with the channel's inner planes held, and lined up the two sides by the potentials at their atoms. The insulator's edges are medians over 6 cells of the glass alone, which PET-MAD quenched and r²SCAN relaxed. They are from PBE0 with 1/ε∞ of exact exchange, in one snapshot of PET-MAD's zero-point and 300 K vibrations. The channel's edges are HSE06's at r²SCAN's lattice, with the valence edge raised as spin–orbit coupling raises r²SCAN's. The code is our DFT code, but for the channel's lattice and spin–orbit shift and the glass's ε∞, which are VASP's.", "check_against_measurements": {"summary": "This method failed its check, against internal photoemission from one group on 12 channels and photoemission from seven groups on silicon. Between channels, a change in the insulator's conduction edge over the channel's valence edge was 0.68 eV off (root mean square), where 0.5 was allowed and predicting no change gives 0.70. A change of insulator was 0.69 eV off for electrons, against 0.64, and 0.87 for holes, against 0.92. Without silica, both were about twice as far off as predicting no change. Against internal photoemission, the conduction edges of insulators other than silica lay 0.5 eV too low on silicon, on average, and 0.5 eV too high on germanium. Barriers for holes were 0.7 eV too high on average, and Al₂O₃'s and HfO₂'s on silicon 0.9 to 2.3 eV too high. Nine of the alloy channels weren't compared, SiGe among them. The channel's gap, which the barrier for electrons subtracts, is unchecked, as are the density, the permittivity and the bonds.", "properties": {}}, "caveats": ["The potential feels no long-range field, and it sets where the ions near the interface end up, and so the interface's dipole. Melting eight pairs again in r²SCAN moved their mean barriers by up to 0.7 eV, and the standard errors leave that out.", "A stack has a gap if r²SCAN gives it over 0.3 eV at its one k-point. The others are averaged in, and the mean is unsound if they are the majority.", "By our own rule, a cell is partly crystallised if its cations' strongest Bragg peak is over half a perfect crystal's. Glassy ones have 0.15 to 0.4 of it, and some lie between.", "The hybrid's gaps of these glasses can miss those of real films by about 2 eV either way. Silica's is 9.9 eV against a measured 8.9 (Afanas'ev and Stesmans, 2000)."], "why_null": "On silicon, melts by this potential put the conduction edges of Al₂O₃, AlN and ZrO₂ 0.9 to 1.7 eV below those from internal photoemission, so such melts' barriers are left null where the cations are mostly Al or mostly Zr.", "against_photoemission": "This very pair wasn't compared. In the check's AlN on Si, the insulator's conduction edge over the channel's valence edge is 1.70 eV below one group's measured value, and the barrier for holes is 0.53 eV below what follows from that group's gap of the insulator. Nitrogen moves the valence edge, and this design may miss by another amount.", "this_stack": {"electron_barrier_ev": null, "hole_barrier_ev": null, "r2scan_gap_at_one_k_point_ev": 0.919}, "mean_of_all_stacks": {"electron_barrier_ev": null, "hole_barrier_ev": null, "percent_with_a_gap": 70.0}, "partly_crystallised": false, "strongest_bragg_peak_of_the_cations": 0.186, "mean_atom_of_the_channel_faces": {"bonds_to_insulator_anions": 2.0, "bonds_to_insulator_cations": 0.25, "bonds_along_the_face": 0.0, "share_with_under_four_bonds": 0.0}, "largest_force_left_ev_angstrom": 0.13, "quench_ps": 13.8, "structure_from_learned_potential": {"lattice_angstrom": [[10.88, 0.0, 0.0], [0.0, 10.88, 0.0], [0.0, 0.0, 31.924]], "sites_fractional": [["Si", 0.0071, 0.0236, 0.4284], ["Si", 0.2328, 0.2181, 0.4316], ["Si", 0.9807, 0.4745, 0.4413], ["Si", 0.3028, 0.7684, 0.4356], ["Si", 0.5074, 0.9806, 0.4283], ["Si", 0.7845, 0.2738, 0.422], ["Si", 0.5296, 0.5143, 0.4227], ["Si", 0.7347, 0.7261, 0.4257], ["Si", 0.1347, 0.3846, 0.3929], ["Si", 0.3842, 0.1223, 0.388], ["Si", 0.1325, 0.8689, 0.3934], ["Si", 0.3851, 0.6299, 0.384], ["Si", 0.6387, 0.3795, 0.3806], ["Si", 0.8811, 0.1255, 0.3792], ["Si", 0.6339, 0.8716, 0.382], ["Si", 0.8838, 0.6133, 0.3887], ["Si", 0.0099, 0.2612, 0.3427], ["Si", 0.2506, 0.9973, 0.345], ["Si", 0.0062, 0.7484, 0.3461], ["Si", 0.2528, 0.503, 0.344], ["Si", 0.5026, 0.2502, 0.3427], ["Si", 0.7521, 0.0009, 0.3397], ["Si", 0.5035, 0.7525, 0.3399], ["Si", 0.7594, 0.5061, 0.3399], ["Si", 0.125, 0.125, 0.2982], ["Si", 0.375, 0.375, 0.2982], ["Si", 0.125, 0.625, 0.2982], ["Si", 0.375, 0.875, 0.2982], ["Si", 0.625, 0.125, 0.2982], ["Si", 0.875, 0.375, 0.2982], ["Si", 0.625, 0.625, 0.2982], ["Si", 0.875, 0.875, 0.2982], ["Si", 0.0, 0.0, 0.2556], ["Si", 0.25, 0.25, 0.2556], ["Si", 0.0, 0.5, 0.2556], ["Si", 0.25, 0.75, 0.2556], ["Si", 0.5, 0.0, 0.2556], ["Si", 0.75, 0.25, 0.2556], ["Si", 0.5, 0.5, 0.2556], ["Si", 0.75, 0.75, 0.2556], ["Si", 0.125, 0.375, 0.213], ["Si", 0.375, 0.125, 0.213], ["Si", 0.125, 0.875, 0.213], ["Si", 0.375, 0.625, 0.213], ["Si", 0.625, 0.375, 0.213], ["Si", 0.875, 0.125, 0.213], ["Si", 0.625, 0.875, 0.213], ["Si", 0.875, 0.625, 0.213], ["Si", 0.0, 0.25, 0.1704], ["Si", 0.25, 0.0, 0.1704], ["Si", 0.0, 0.75, 0.1704], ["Si", 0.25, 0.5, 0.1704], ["Si", 0.5, 0.25, 0.1704], ["Si", 0.75, 0.0, 0.1704], ["Si", 0.5, 0.75, 0.1704], ["Si", 0.75, 0.5, 0.1704], ["Si", 0.125, 0.125, 0.1278], ["Si", 0.375, 0.375, 0.1278], ["Si", 0.125, 0.625, 0.1278], ["Si", 0.375, 0.875, 0.1278], ["Si", 0.625, 0.125, 0.1278], ["Si", 0.875, 0.375, 0.1278], ["Si", 0.625, 0.625, 0.1278], ["Si", 0.875, 0.875, 0.1278], ["Si", 0.0031, 0.9969, 0.0859], ["Si", 0.2396, 0.262, 0.0877], ["Si", 0.9978, 0.5023, 0.0832], ["Si", 0.2501, 0.7498, 0.0825], ["Si", 0.4982, 0.0011, 0.0843], ["Si", 0.7523, 0.2496, 0.085], ["Si", 0.4948, 0.5053, 0.0847], ["Si", 0.7424, 0.7591, 0.0872], ["Si", 0.1257, 0.3787, 0.0388], ["Si", 0.3595, 0.1319, 0.0492], ["Si", 0.1187, 0.872, 0.0405], ["Si", 0.3769, 0.6305, 0.0375], ["Si", 0.6237, 0.377, 0.0451], ["Si", 0.8893, 0.1298, 0.0443], ["Si", 0.6307, 0.8839, 0.0403], ["Si", 0.8659, 0.6373, 0.0463], ["Si", 0.0281, 0.226, 0.9958], ["Si", 0.229, 0.0243, 0.0042], ["Si", 0.9624, 0.7728, 0.9988], ["Si", 0.2646, 0.4862, 0.9943], ["Si", 0.4674, 0.2723, 0.0094], ["Si", 0.7819, 0.9974, 0.0009], ["Si", 0.5367, 0.7338, 0.9975], ["Si", 0.733, 0.5215, 0.0048], ["O", 0.4593, 0.7448, 0.7156], ["O", 0.1172, 0.1241, 0.441], ["N", 0.5544, 0.2231, 0.5171], ["Al", 0.6981, 0.531, 0.565], ["O", 0.96, 0.2363, 0.5358], ["N", 0.2038, 0.5288, 0.9457], ["N", 0.8339, 0.7198, 0.7679], ["N", 0.4461, 0.967, 0.7613], ["B", 0.0867, 0.0593, 0.9315], ["Al", 0.5728, 0.5844, 0.7214], ["O", 0.0803, 0.4748, 0.5586], ["B", 0.4539, 0.9638, 0.7159], ["B", 0.9014, 0.9167, 0.9302], ["N", 0.7835, 0.8628, 0.8299], ["O", 0.0606, 0.5504, 0.7916], ["N", 0.2105, 0.9035, 0.6008], ["N", 0.2901, 0.138, 0.7699], ["Al", 0.3611, 0.6161, 0.5178], ["N", 0.7493, 0.9997, 0.5457], ["B", 0.5293, 0.8732, 0.7808], ["Al", 0.4211, 0.4791, 0.7761], ["Al", 0.526, 0.0114, 0.6322], ["Al", 0.0378, 0.1518, 0.5773], ["N", 0.6261, 0.6379, 0.6698], ["N", 0.5736, 0.9668, 0.6905], ["Al", 0.6469, 0.6591, 0.4997], ["N", 0.3856, 0.5277, 0.8334], ["Al", 0.6196, 0.3248, 0.6922], ["N", 0.657, 0.875, 0.7681], ["N", 0.1866, 0.4012, 0.8547], ["B", 0.1429, 0.648, 0.7824], ["N", 0.477, 0.8375, 0.6255], ["Al", 0.1294, 0.3586, 0.6504], ["N", 0.0454, 0.6997, 0.5398], ["N", 0.5683, 0.5753, 0.7794], ["Al", 0.263, 0.4843, 0.5774], ["N", 0.6343, 0.6156, 0.979], ["N", 0.7836, 0.09, 0.7706], ["O", 0.4651, 0.4185, 0.4551], ["Al", 0.3964, 0.2614, 0.7526], ["Al", 0.5843, 0.6545, 0.926], ["N", 0.7644, 0.3729, 0.572], ["B", 0.6221, 0.1476, 0.9572], ["B", 0.1761, 0.1853, 0.774], ["N", 0.7009, 0.4438, 0.7238], ["O", 0.7751, 0.6542, 0.5427], ["B", 0.6219, 0.1553, 0.4833], ["Al", 0.4547, 0.946, 0.8462], ["B", 0.2097, 0.9385, 0.7138], ["O", 0.2455, 0.7573, 0.9441], ["N", 0.4118, 0.3883, 0.8848], ["Al", 0.558, 0.7907, 0.6736], ["N", 0.9129, 0.3338, 0.4474], ["Al", 0.8887, 0.592, 0.8013], ["N", 0.3572, 0.4527, 0.5335], ["B", 0.1404, 0.7103, 0.8529], ["N", 0.8833, 0.8986, 0.9756], ["N", 0.5058, 0.7851, 0.947], ["N", 0.8838, 0.8206, 0.902], ["B", 0.2048, 0.8725, 0.7991], ["N", 0.9388, 0.4796, 0.906], ["N", 0.5689, 0.4141, 0.6427], ["Al", 0.7279, 0.9752, 0.7277], ["O", 0.3399, 0.9719, 0.9768], ["N", 0.4459, 0.9847, 0.5494], ["O", 0.2803, 0.4018, 0.6283], ["B", 0.7601, 0.8109, 0.789], ["O", 0.8168, 0.453, 0.9694], ["N", 0.807, 0.448, 0.8136], ["Al", 0.1418, 0.3954, 0.7989], ["N", 0.9542, 0.0042, 0.5936], ["N", 0.606, 0.0233, 0.4726], ["O", 0.3809, 0.0909, 0.6241], ["O", 0.522, 0.3369, 0.7783], ["Al", 0.9475, 0.6612, 0.9082], ["N", 0.7807, 0.7837, 0.4758], ["Al", 0.85, 0.1804, 0.9259], ["Al", 0.945, 0.3685, 0.5702], ["N", 0.4456, 0.2501, 0.6962], ["B", 0.8216, 0.4841, 0.7091], ["B", 0.3175, 0.0039, 0.7761], ["O", 0.6093, 0.1323, 0.6031], ["O", 0.9717, 0.0755, 0.8366], ["N", 0.5734, 0.5769, 0.8773], ["Al", 0.4079, 0.4015, 0.6664], ["B", 0.1317, 0.658, 0.6539], ["B", 0.867, 0.7328, 0.7242], ["B", 0.0483, 0.5718, 0.528], ["N", 0.097, 0.9598, 0.6872], ["N", 0.1689, 0.201, 0.6775], ["N", 0.7321, 0.0973, 0.9599], ["Al", 0.0604, 0.9092, 0.6281], ["N", 0.9173, 0.4052, 0.6917], ["B", 0.2521, 0.9873, 0.8694], ["O", 0.2763, 0.6849, 0.4772], ["Al", 0.9006, 0.6957, 0.5082], ["B", 0.4741, 0.4952, 0.8683], ["N", 0.0029, 0.2833, 0.6171], ["N", 0.9525, 0.0434, 0.9157], ["Al", 0.3268, 0.1414, 0.6732], ["Al", 0.3078, 0.0287, 0.5771], ["O", 0.7346, 0.2441, 0.662], ["Al", 0.4169, 0.338, 0.4991], ["Al", 0.6657, 0.2882, 0.6128], ["Al", 0.6993, 0.0063, 0.8129], ["O", 0.7837, 0.268, 0.8876], ["B", 0.9069, 0.4089, 0.9445], ["N", 0.8689, 0.8729, 0.7084], ["N", 0.1491, 0.754, 0.8134], ["Al", 0.1128, 0.4698, 0.8993], ["O", 0.5806, 0.5947, 0.5971], ["B", 0.5957, 0.5508, 0.6392], ["N", 0.1232, 0.1069, 0.9718], ["N", 0.8879, 0.6092, 0.7048], ["N", 0.6252, 0.6238, 0.4439], ["B", 0.8489, 0.9976, 0.5704], ["B", 0.3141, 0.4316, 0.8564], ["O", 0.2841, 0.3813, 0.7713], ["Al", 0.3303, 0.6485, 0.7116], ["B", 0.081, 0.1073, 0.6852], ["B", 0.8522, 0.7977, 0.8589], ["N", 0.2757, 0.9603, 0.8251], ["O", 0.3587, 0.9561, 0.8927], ["N", 0.4904, 0.81, 0.8185], ["O", 0.2217, 0.6443, 0.7516], ["N", 0.9804, 0.5465, 0.4895], ["N", 0.2135, 0.9185, 0.7579], ["N", 0.2843, 0.2346, 0.4837], ["Al", 0.316, 0.8545, 0.6436], ["Al", 0.8272, 0.4053, 0.8666], ["Al", 0.773, 0.9532, 0.4875], ["O", 0.6326, 0.4923, 0.5159], ["Al", 0.4201, 0.318, 0.9334], ["N", 0.9591, 0.2886, 0.9523], ["O", 0.993, 0.6776, 0.9615], ["Al", 0.3638, 0.8625, 0.9398], ["N", 0.3289, 0.9667, 0.6925], ["B", 0.9765, 0.5251, 0.6841], ["B", 0.2329, 0.1852, 0.5178], ["N", 0.1423, 0.0256, 0.8904], ["N", 0.0943, 0.5348, 0.6646], ["B", 0.0177, 0.0457, 0.8731], ["N", 0.7309, 0.2283, 0.4732], ["N", 0.9172, 0.0309, 0.4727], ["N", 0.5164, 0.2065, 0.9595], ["N", 0.3685, 0.3711, 0.9832], ["Al", 0.9304, 0.1425, 0.7879], ["Al", 0.163, 0.7505, 0.5755], ["N", 0.9493, 0.1043, 0.6924], ["N", 0.1948, 0.1389, 0.5543], ["O", 0.063, 0.7394, 0.6297], ["N", 0.0697, 0.2428, 0.7818], ["N", 0.415, 0.5048, 0.713], ["Al", 0.9101, 0.1983, 0.4844], ["Al", 0.5841, 0.0776, 0.5499], ["B", 0.1976, 0.6527, 0.9306], ["Al", 0.4697, 0.7186, 0.5827], ["Al", 0.8982, 0.2519, 0.6667], ["Al", 0.683, 0.3403, 0.516], ["N", 0.1232, 0.6563, 0.8895], ["O", 0.8938, 0.6733, 0.8511], ["O", 0.2461, 0.7109, 0.6676], ["N", 0.3024, 0.6554, 0.577], ["Al", 0.6663, 0.434, 0.7809], ["N", 0.4043, 0.8823, 0.4528], ["B", 0.9562, 0.9667, 0.6987], ["N", 0.5049, 0.7243, 0.5252], ["Al", 0.4661, 0.8821, 0.506], ["Al", 0.5206, 0.653, 0.8262], ["O", 0.5744, 0.0483, 0.844]]}, "structure_after_r2scan": {"lattice_angstrom": [[10.88, 0.0, 0.0], [0.0, 10.88, 0.0], [0.0, 0.0, 31.924]], "sites_fractional": [["Si", 0.0017, 0.0204, 0.4257], ["Si", 0.2271, 0.2142, 0.4286], ["Si", 0.9751, 0.4721, 0.438], ["Si", 0.2954, 0.7648, 0.4326], ["Si", 0.5017, 0.9775, 0.4258], ["Si", 0.7781, 0.2722, 0.4189], ["Si", 0.5233, 0.5106, 0.42], ["Si", 0.7284, 0.723, 0.4231], ["Si", 0.1318, 0.3826, 0.3917], ["Si", 0.3814, 0.1213, 0.3867], ["Si", 0.1282, 0.8657, 0.3925], ["Si", 0.38, 0.6275, 0.3827], ["Si", 0.6345, 0.3784, 0.3787], ["Si", 0.8769, 0.1239, 0.3776], ["Si", 0.6308, 0.8705, 0.3806], ["Si", 0.8803, 0.6124, 0.3874], ["Si", 0.0075, 0.2598, 0.3417], ["Si", 0.2484, 0.9952, 0.3442], ["Si", 0.0032, 0.7469, 0.3447], ["Si", 0.2501, 0.5006, 0.3427], ["Si", 0.5002, 0.2483, 0.3414], ["Si", 0.7499, 0.9993, 0.3386], ["Si", 0.501, 0.7501, 0.3391], ["Si", 0.7574, 0.505, 0.3388], ["Si", 0.125, 0.125, 0.2982], ["Si", 0.375, 0.375, 0.2982], ["Si", 0.125, 0.625, 0.2982], ["Si", 0.375, 0.875, 0.2982], ["Si", 0.625, 0.125, 0.2982], ["Si", 0.875, 0.375, 0.2982], ["Si", 0.625, 0.625, 0.2982], ["Si", 0.875, 0.875, 0.2982], ["Si", 0.0, 0.0, 0.2556], ["Si", 0.25, 0.25, 0.2556], ["Si", 0.0, 0.5, 0.2556], ["Si", 0.25, 0.75, 0.2556], ["Si", 0.5, 0.0, 0.2556], ["Si", 0.75, 0.25, 0.2556], ["Si", 0.5, 0.5, 0.2556], ["Si", 0.75, 0.75, 0.2556], ["Si", 0.125, 0.375, 0.213], ["Si", 0.375, 0.125, 0.213], ["Si", 0.125, 0.875, 0.213], ["Si", 0.375, 0.625, 0.213], ["Si", 0.625, 0.375, 0.213], ["Si", 0.875, 0.125, 0.213], ["Si", 0.625, 0.875, 0.213], ["Si", 0.875, 0.625, 0.213], ["Si", 0.0, 0.25, 0.1704], ["Si", 0.25, 0.0, 0.1704], ["Si", 0.0, 0.75, 0.1704], ["Si", 0.25, 0.5, 0.1704], ["Si", 0.5, 0.25, 0.1704], ["Si", 0.75, 0.0, 0.1704], ["Si", 0.5, 0.75, 0.1704], ["Si", 0.75, 0.5, 0.1704], ["Si", 0.125, 0.125, 0.1278], ["Si", 0.375, 0.375, 0.1278], ["Si", 0.125, 0.625, 0.1278], ["Si", 0.375, 0.875, 0.1278], ["Si", 0.625, 0.125, 0.1278], ["Si", 0.875, 0.375, 0.1278], ["Si", 0.625, 0.625, 0.1278], ["Si", 0.875, 0.875, 0.1278], ["Si", 0.0023, 0.9963, 0.0852], ["Si", 0.2406, 0.2603, 0.087], ["Si", 0.997, 0.5008, 0.083], ["Si", 0.2489, 0.7496, 0.0822], ["Si", 0.4973, 0.0008, 0.0839], ["Si", 0.7513, 0.2492, 0.0847], ["Si", 0.4936, 0.5046, 0.0841], ["Si", 0.7427, 0.7576, 0.0865], ["Si", 0.1214, 0.3741, 0.0376], ["Si", 0.3577, 0.1288, 0.0474], ["Si", 0.1156, 0.8686, 0.0389], ["Si", 0.3725, 0.6276, 0.036], ["Si", 0.6208, 0.3742, 0.0441], ["Si", 0.884, 0.1263, 0.0429], ["Si", 0.6254, 0.8793, 0.0389], ["Si", 0.8631, 0.6319, 0.045], ["Si", 0.0217, 0.2204, 0.9942], ["Si", 0.2255, 0.021, 0.0023], ["Si", 0.9585, 0.7661, 0.9973], ["Si", 0.259, 0.4815, 0.9929], ["Si", 0.4643, 0.2704, 0.0079], ["Si", 0.7772, 0.9911, 0.0001], ["Si", 0.5318, 0.7286, 0.9954], ["Si", 0.7283, 0.5173, 0.0036], ["O", 0.4422, 0.7382, 0.7121], ["O", 0.1118, 0.1203, 0.4381], ["N", 0.5446, 0.2202, 0.5137], ["Al", 0.6893, 0.5279, 0.5618], ["O", 0.9495, 0.2334, 0.5326], ["N", 0.1953, 0.5213, 0.9438], ["N", 0.8192, 0.7101, 0.7652], ["N", 0.4318, 0.9604, 0.7583], ["B", 0.0784, 0.0506, 0.9303], ["Al", 0.5589, 0.5745, 0.7188], ["O", 0.068, 0.4701, 0.5558], ["B", 0.4404, 0.957, 0.7132], ["B", 0.8891, 0.9074, 0.929], ["N", 0.7658, 0.8505, 0.8275], ["O", 0.0458, 0.5412, 0.7896], ["N", 0.1992, 0.8966, 0.5979], ["N", 0.2748, 0.1294, 0.7664], ["Al", 0.3529, 0.6094, 0.515], ["N", 0.7381, 0.9976, 0.5425], ["B", 0.5141, 0.865, 0.7776], ["Al", 0.4079, 0.4702, 0.7739], ["Al", 0.5136, 0.005, 0.6287], ["Al", 0.026, 0.1472, 0.5738], ["N", 0.6108, 0.6303, 0.6674], ["N", 0.5606, 0.9605, 0.6875], ["Al", 0.6392, 0.6575, 0.4967], ["N", 0.3729, 0.519, 0.8304], ["Al", 0.6055, 0.3154, 0.6893], ["N", 0.6426, 0.8652, 0.7649], ["N", 0.1747, 0.3933, 0.853], ["B", 0.1268, 0.64, 0.7797], ["N", 0.4651, 0.8315, 0.6225], ["Al", 0.1151, 0.351, 0.6471], ["N", 0.0356, 0.6955, 0.5369], ["N", 0.5558, 0.5663, 0.7765], ["Al", 0.2533, 0.4787, 0.5749], ["N", 0.6299, 0.6104, 0.9768], ["N", 0.7715, 0.0802, 0.7686], ["O", 0.4575, 0.4153, 0.4525], ["Al", 0.3824, 0.2527, 0.7501], ["Al", 0.5772, 0.6466, 0.9242], ["N", 0.7524, 0.3687, 0.5694], ["B", 0.6169, 0.1415, 0.9557], ["B", 0.1619, 0.1777, 0.7726], ["N", 0.6871, 0.4347, 0.7207], ["O", 0.7662, 0.6515, 0.5403], ["B", 0.6149, 0.1543, 0.48], ["Al", 0.4414, 0.9344, 0.8434], ["B", 0.1963, 0.9299, 0.7113], ["O", 0.2362, 0.7504, 0.9411], ["N", 0.3997, 0.3819, 0.8828], ["Al", 0.5438, 0.7837, 0.6715], ["N", 0.9077, 0.3304, 0.4435], ["Al", 0.8756, 0.5837, 0.7994], ["N", 0.3487, 0.4472, 0.5314], ["B", 0.1265, 0.7015, 0.8502], ["N", 0.8754, 0.8898, 0.9741], ["N", 0.4988, 0.7781, 0.9445], ["N", 0.8686, 0.813, 0.8997], ["B", 0.1893, 0.8645, 0.7962], ["N", 0.9277, 0.4722, 0.9033], ["N", 0.5544, 0.4075, 0.64], ["Al", 0.7151, 0.9676, 0.7255], ["O", 0.3315, 0.9697, 0.9724], ["N", 0.4344, 0.9791, 0.546], ["O", 0.2671, 0.3954, 0.6255], ["B", 0.7439, 0.7994, 0.7866], ["O", 0.8102, 0.4467, 0.9679], ["N", 0.7948, 0.4381, 0.8107], ["Al", 0.1288, 0.3864, 0.7975], ["N", 0.9435, 0.9984, 0.5902], ["N", 0.6009, 0.0238, 0.4689], ["O", 0.3679, 0.0838, 0.6213], ["O", 0.5084, 0.3281, 0.7751], ["Al", 0.9383, 0.6546, 0.9064], ["N", 0.7714, 0.7813, 0.4735], ["Al", 0.8441, 0.1725, 0.9246], ["Al", 0.9326, 0.3636, 0.5674], ["N", 0.4318, 0.2428, 0.6933], ["B", 0.8085, 0.4752, 0.7066], ["B", 0.3031, 0.9964, 0.7738], ["O", 0.5946, 0.1279, 0.5997], ["O", 0.9617, 0.0544, 0.8343], ["N", 0.5597, 0.5712, 0.8749], ["Al", 0.3936, 0.3945, 0.6644], ["B", 0.1176, 0.6508, 0.6511], ["B", 0.8542, 0.7244, 0.7219], ["B", 0.0368, 0.5674, 0.5251], ["N", 0.0844, 0.9514, 0.6839], ["N", 0.1548, 0.1925, 0.6737], ["N", 0.7262, 0.0889, 0.958], ["Al", 0.0482, 0.9024, 0.6249], ["N", 0.9029, 0.3979, 0.6881], ["B", 0.2408, 0.9757, 0.8671], ["O", 0.2699, 0.6832, 0.4752], ["Al", 0.8911, 0.6934, 0.5056], ["B", 0.4616, 0.4886, 0.8663], ["N", 0.9893, 0.2767, 0.6139], ["N", 0.9439, 0.033, 0.9141], ["Al", 0.3135, 0.1329, 0.6705], ["Al", 0.2962, 0.0225, 0.574], ["O", 0.7207, 0.2374, 0.6583], ["Al", 0.4081, 0.3345, 0.4963], ["Al", 0.6519, 0.2835, 0.6094], ["Al", 0.6858, 0.9955, 0.8107], ["O", 0.7826, 0.2533, 0.8831], ["B", 0.8989, 0.4022, 0.9428], ["N", 0.8563, 0.865, 0.7056], ["N", 0.1352, 0.7451, 0.8103], ["Al", 0.1026, 0.4589, 0.899], ["O", 0.5711, 0.5882, 0.5945], ["B", 0.5825, 0.5433, 0.6367], ["N", 0.1155, 0.1003, 0.9698], ["N", 0.8756, 0.6014, 0.702], ["N", 0.6187, 0.6212, 0.4409], ["B", 0.8371, 0.9931, 0.5675], ["B", 0.3021, 0.4241, 0.8546], ["O", 0.2703, 0.3719, 0.769], ["Al", 0.3142, 0.6412, 0.7095], ["B", 0.067, 0.0995, 0.6816], ["B", 0.8376, 0.7888, 0.857], ["N", 0.2603, 0.9519, 0.8223], ["O", 0.3473, 0.9419, 0.8895], ["N", 0.4727, 0.7997, 0.8142], ["O", 0.1994, 0.6367, 0.7471], ["N", 0.9697, 0.5443, 0.4865], ["N", 0.1987, 0.9092, 0.755], ["N", 0.2758, 0.2316, 0.4811], ["Al", 0.3039, 0.8471, 0.6412], ["Al", 0.8206, 0.394, 0.8638], ["Al", 0.7649, 0.9515, 0.484], ["O", 0.6258, 0.4897, 0.5126], ["Al", 0.4138, 0.314, 0.932], ["N", 0.9542, 0.2828, 0.9497], ["O", 0.9882, 0.6745, 0.9586], ["Al", 0.3557, 0.8539, 0.9382], ["N", 0.3153, 0.9597, 0.6898], ["B", 0.9633, 0.5174, 0.6811], ["B", 0.2232, 0.1813, 0.5148], ["N", 0.1327, 0.0149, 0.8885], ["N", 0.0797, 0.5272, 0.6607], ["B", 0.0072, 0.0309, 0.8717], ["N", 0.724, 0.2272, 0.4704], ["N", 0.9097, 0.0284, 0.4696], ["N", 0.5134, 0.2046, 0.9574], ["N", 0.3658, 0.3695, 0.9815], ["Al", 0.916, 0.1328, 0.7886], ["Al", 0.1525, 0.7438, 0.5728], ["N", 0.9353, 0.0956, 0.6878], ["N", 0.1838, 0.133, 0.5511], ["O", 0.0492, 0.7328, 0.6272], ["N", 0.0545, 0.2336, 0.7804], ["N", 0.4002, 0.4979, 0.7107], ["Al", 0.9019, 0.1957, 0.4808], ["Al", 0.5719, 0.0736, 0.5461], ["B", 0.1878, 0.6451, 0.9287], ["Al", 0.4592, 0.7118, 0.5802], ["Al", 0.8844, 0.2449, 0.6632], ["Al", 0.6733, 0.3374, 0.5132], ["N", 0.1123, 0.6492, 0.887], ["O", 0.8835, 0.6665, 0.8482], ["O", 0.2331, 0.7029, 0.6646], ["N", 0.2924, 0.6495, 0.5743], ["Al", 0.6533, 0.4247, 0.7783], ["N", 0.398, 0.8782, 0.4494], ["B", 0.9428, 0.9588, 0.6956], ["N", 0.4948, 0.7181, 0.5229], ["Al", 0.452, 0.8733, 0.5033], ["Al", 0.5069, 0.6439, 0.8236], ["O", 0.5592, 0.0377, 0.8403]]}, "definitions": "The barrier for holes is the channel's valence edge less the insulator's, and that for electrons is the insulator's conduction edge less the channel's. By our own rule, the glass's valence edge passes over one filled level for every 20 anions, which in oxides usually puts it 0.2 to 0.7 eV under the highest, and with nitrogen can put it further. Its conduction edge passes over up to as many empty levels that are spread over fewer than ten atoms.", "run_times": ["r²SCAN and HSE06 on the channel's crystal in our DFT code (8 atoms): 26 s on 16 vCPUs (Intel Xeon).", "melt, quench and vibrations of the glass with PET-MAD, 6 runs (137 atoms): 3,500 to 3,659 s each on 4 vCPUs (AMD EPYC).", "r²SCAN relaxation of the glass in our DFT code, 6 runs (137 atoms): 143 to 413 s each on 16 vCPUs (AMD EPYC, Intel Xeon).", "levels of the glass in our DFT code, once with HSE06 and twice with dielectric-dependent PBE0, 6 runs (137 atoms): 150 to 351 s each on 16 vCPUs (AMD EPYC, Intel Xeon).", "melt and quench of the insulator on the channel with PET-MAD, 10 runs (258 atoms): 602 to 1,133 s each on 16 vCPUs (AMD EPYC, Intel Xeon).", "r²SCAN relaxation of the stack in our DFT code, 10 runs (258 atoms): 82 to 277 s each on 16 vCPUs (AMD EPYC, Intel Xeon)."]}